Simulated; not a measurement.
{"formula": "Sc4Ag2ZnIn", "space_group": "R-3m", "property": "relaxed structure and formation energy", "method": {"name": "r²SCAN", "program": "dft", "known_error": "On alloys and other crystals with few anions or none in our tests, it missed measured formation enthalpies by 0.05 eV per atom and volumes by 1.5% on average. Its competing phases and elements may have used any of our builds. Put on one zero, their energies agreed within 0.13 meV per atom in nine of ten, but about one magnetic run in fifty ended in another state."}, "notes": ["A learned potential took the relaxation's first steps, and DFT finished it. No distortion of lower symmetry was looked for, except any that an order of spins or orbitals brings, so the crystal may be unstable against one.", "The hull is built from a list of measured and predicted phases of these elements, in the same method. Most of those were relaxed by a learned potential and then loosely by DFT, which in a few left the potential's cell as it was.", "In our tests the cohesive energies of 22 transition metals missed by 0.4 eV per atom on average, and a compound carries its elements' errors in proportion.", "The states at the Fermi level are averaged over about 0.1 eV.", "A label such as Sc1 counts that element's sites, in the structure's order.", "Our list of phases has no other structure of this formula, so none was compared."], "structure": {"cell": {"a": 4.857, "c": 23.804}, "sites": [["Sc", "6c", 0, 0, 0.1201], ["Sc", "6c", 0, 0, 0.3706], ["Ag", "6c", 0, 0, 0.2485], ["Zn", "3a", 0, 0, 0], ["In", "3b", 0, 0, 0.5]], "relaxed_in": "r²SCAN", "before_relaxation": {"source": "a calculated one from the Alexandria database", "space_group": "R-3m", "cell": {"a": 4.882, "c": 23.918}, "sites": [["Sc", "6c", 0, 0, 0.1203], ["Sc", "6c", 0, 0, 0.3708], ["Ag", "6c", 0, 0, 0.2486], ["Zn", "3a", 0, 0, 0], ["In", "3b", 0, 0, 0.5]]}}, "values": {"formation_energy_eV_per_atom": -0.373, "energy_above_hull_meV_per_atom": 17, "cohesive_energy_eV_per_atom": 3.59, "band_gap_eV": 0.0, "states_at_fermi_level_per_eV_per_atom": 0.66, "unenhanced_sommerfeld_coefficient_mJ_per_K2_per_mol_of_atoms": 1.56, "density_g_per_cm3": 5.9, "volume_Å3_per_atom": 20.26, "magnetic_order": "none", "dimensions_of_bonding": 3, "is_polar": false, "nearest_neighbours_Å": {"Sc–Zn": 2.86, "Sc–Ag": 2.91, "Sc–In": 3.02}, "neighbours": {"Sc1": "1 Zn at 2.86 Å, 4 Ag (3 at 2.93 and 1 at 3.06 Å), 3 In at 3.02 Å and 6 Sc (3 at 3.43 and 3 at 3.58 Å)", "Sc2": "4 Ag (1 at 2.91 and 3 at 3.02 Å), 3 Zn at 2.94 Å, 1 In at 3.08 Å and 6 Sc (3 at 3.32 and 3 at 3.43 Å)", "Ag": "8 Sc at 2.91 to 3.06 Å and 3 In at 3.41 Å", "Zn": "8 Sc (2 at 2.86 and 6 at 2.94 Å) [cube]", "In": "8 Sc (6 at 3.02 and 2 at 3.08 Å) and 6 Ag at 3.41 Å"}, "shortest_distances_of_other_pairs_Å": {"Ag–Zn": 3.46}, "lowest_mixture_of_other_formulas": [{"formula": "ScAg2", "space_group": "I4/mmm", "share_of_atoms": 0.375, "formation_energy_eV_per_atom": -0.292, "structure_is_from": "the Materials Project"}, {"formula": "Sc2In", "space_group": "P6_3/mmc", "share_of_atoms": 0.375, "formation_energy_eV_per_atom": -0.477, "structure_is_from": "the Materials Project"}, {"formula": "ScZn", "space_group": "Pm-3m", "share_of_atoms": 0.25, "formation_energy_eV_per_atom": -0.407, "structure_is_from": "the Materials Project"}], "energy_above_that_mixture_meV_per_atom": 17}, "notes_on_the_results": {"notes": ["The formation energy is relative to hcp Sc (ferromagnetic in r²SCAN, unlike the real metal; the moments lower that metal by about 40 meV per Sc atom), fcc Ag, hcp Zn and tetragonal In.", "No lower state came from starting with parallel or opposed spins."]}, "run_times": {"relaxation_and_ground_state": ["The learned potential PET-MAD, first guess at the structure, which DFT may not use (8 atoms): 12 s on 4 vCPUs (AMD EPYC).", "r²SCAN single point, 9 runs (8 atoms): from 6 s (242 k-points, light settings) to 18 s (242 k-points, spin-polarised, light settings) on 4 vCPUs (AMD EPYC), summing to 1.9 min.", "r²SCAN single point, 2 runs (16 atoms, 121 k-points, spin-polarised, light settings): 10 s each on 16 vCPUs (AMD EPYC).", "r²SCAN relaxation (8 atoms, 256 k-points, 5 steps): 19 s on 4 vCPUs (AMD EPYC).", "r²SCAN single point with band energies (8 atoms, 256 k-points, bands at 154 k-points): 9 s on 16 vCPUs (AMD EPYC).", "Together these used 17 vCPU-minutes."]}}